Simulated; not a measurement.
{"formula": "Ba2GaUO6", "space_group": "Fm-3m", "property": "magnetic ground state among collinear orders", "method": {"name": "r²SCAN+U (U = 1 eV on uranium)", "program": "dft", "known_error": "On oxides and halides of Ce and uranium we have tested it on only two measured magnets, which are too few to give its error."}, "notes": ["The moments are spins alone, and a site's is that within a sphere whose radius is about 0.4 of its atom's shortest bond.", "The values with spin–orbit coupling rest on a further run, with no atom moved and the spins started along c. All the others leave it out. A small change in an actinide's spin doesn't show that the coupling matters little.", "The moments on uranium are the spins alone, without the orbital moment, which opposes the spin and is usually as large or larger. The real moments on uranium, and their order, may be quite different, or they may vanish.", "In our tests on UO₂, CeO₂ and CeF₃, the gap in r²SCAN+U was about 1 to 3 eV too narrow (against the measured gaps in Chen and Kaltsoyannis, J. Phys. Chem. C 126, 11426, 2022; Lukens et al., Chemical Science, 2023; and Itoh et al., Journal of Luminescence, 2009).", "With spin–orbit coupling a gap in r²SCAN+U is usually too narrow, so it needn't be nearer the real one than the gap without."], "caution": "Some of these results are doubtful; see the notes after them.", "values": {"magnetic_order": "antiferromagnetic", "kind_of_order_is_decided_in_this_method": true, "net_moment_μB_per_formula_unit": 0.0, "site_moments_μB": {"U": [0.89, -0.89]}, "with_spin_orbit": {"sizes_of_spin_moments_μB": {"U": 0.83}}, "without_it_on_the_same_k_points": {"sizes_of_spin_moments_μB": {"U": 0.89}}, "list_of_orders": [{"order": "the ground state's order (spins opposed in half of the U–U pairs at 5.89 Å)", "energy_meV_per_magnetic_atom": -1.0}, {"order": "spins opposed in 2/3 of the U–U pairs at 5.89 Å", "energy_meV_per_magnetic_atom": -0.9}, {"order": "parallel spins", "energy_meV_per_magnetic_atom": 0}, {"order": "no moments", "energy_meV_per_magnetic_atom": 864}]}, "structure": {"cell": {"a": 8.33}, "sites": [["Ba", "8c", 0.25, 0.25, 0.25], ["Ga", "4a", 0, 0, 0], ["U", "4b", 0.5, 0.5, 0.5], ["O", "24e", 0.2421, 0, 0]], "relaxed_in": "r²SCAN+U (U = 1 eV on uranium)", "starting_structure": "a calculated one from the Alexandria database"}, "ground_state": {"method": "r²SCAN+U", "program": "dft", "energy_above_hull_meV_per_atom": 0}, "notes_on_the_results": {"notes": ["By their coarse meshes of k-points, the list's energies can be several meV off.", "Spins are opposed in half of the U–U pairs at 5.89 Å and in all at 8.33 Å. The spins form alternating (111) layers, 4.8 Å apart.", "This is the lowest state found from four collinear starts. The list's distances and energies, per U, are from rougher runs with fewer k-points, on the structure relaxed from parallel spins. With the full k-points, and relaxed only where that promised a gain, this state lies 1.0 meV per U below parallel spins. Relaxing this order promised next to no gain, so its structure is the one to which the parallel start relaxed. In the list, the state at +864 is a metal.", "The electrons with a U may settle in several states, and this is the lowest that a search found in this cell."]}}